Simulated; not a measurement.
{"formula": "AgPdF6", "space_group": "Cc", "property": "band gap and magnetic moments under pressure", "method": {"name": "r²SCAN, from cells of slightly less and more volume with the shape and atoms relaxed, at 0 K", "program": "dft", "known_error": "In our tests of r²SCAN on nine mostly stiff crystals without moments, the gap's dE/d ln V was on average 1.0 eV from the measured one and its dE/dP 7 meV per GPa, though a soft crystal's error per GPa can be many times that, and those tests say nothing of a magnet's slopes."}, "notes": ["The remaining notes are on the crystal's structure and ground state.", "r²SCAN can choose the wrong magnetic order, or give one to a crystal that really has none."], "caution": "Some of these results are doubtful; see the notes after them.", "values": {"gap_slope_with_pressure_meV_per_GPa": -6.8, "gap_slope_with_log_volume_eV": 0.29, "least_direct_gap_slope_with_log_volume_eV": 0.19, "log_moment_slope_with_log_volume": 0.03, "hydrostatic_bulk_modulus_GPa": 42.7}, "structure": {"cell": {"a": 4.99, "b": 8.648, "c": 9.748, "beta": 91.53}, "sites": [["Ag", "4a", 0, 0.1644, 0], ["Pd", "4a", 0.0135, 0.4749, 0.7493], ["F", "4a", 0.1587, 0.3635, 0.3655], ["F", "4a", 0.1859, 0.3195, 0.8665], ["F", "4a", 0.2114, 0.0308, 0.3622], ["F", "4a", 0.3293, 0.49, 0.6359], ["F", "4a", 0.3522, 0.1274, 0.6348], ["F", "4a", 0.362, 0.1817, 0.1306]], "relaxed_in": "r²SCAN", "starting_structure": "a calculated one from the Alexandria database"}, "ground_state": {"method": "r²SCAN", "program": "dft", "energy_above_hull_meV_per_atom": 0, "band_gap_eV": 0.71, "magnetic_order": "ferromagnetic"}, "notes_on_the_results": {"notes": ["With 2% less and more volume (steps of 0.02 in ln V), and the shape and atoms relaxed, in the same magnetic order, the pressure changes by +0.93 and −0.78 GPa, which is a bulk modulus of 42.7 GPa. Each 1% of volume changes a by 0.45%, b by 0.41% and c by 0.14%, and the angles too.", "The r²SCAN gap changes by −6 meV when squeezed and by +6 meV when stretched, so dE/d ln V is 0.29 eV and dE/dP is −6.8 meV per GPa.", "The least direct gap changes by −4 meV when squeezed and by +4 meV when stretched, so its dE/d ln V is 0.19 eV and its dE/dP is −4.5 meV per GPa.", "The integral of the spin density's size, which is 0.14 μB per atom, changes by −0.06% when squeezed and by +0.05% when stretched, so d ln m/d ln V is 0.03. The net moment doesn't change.", "A slope of under 1 eV in the volume is within the method's error, so even its sign is unsure.", "The remaining notes are on the crystal's structure and ground state.", "The crystal's relaxation began in space group P-31c with 16 atoms in the primitive cell, and didn't keep that symmetry.", "Without a U, the gap in r²SCAN of a compound with moments on an open d shell can be several times too narrow."]}, "run_times": {"this_property": ["r²SCAN relaxation in a fixed cell, 9 runs (32 atoms, 96 k-points, spin-polarised): from 68 s (2 steps) to 3.6 min (7 steps) on 16 vCPUs (AMD EPYC), summing to 24 min.", "r²SCAN single point, 3 runs (16 atoms, spin-polarised): from 21 s (180 k-points) to 36 s (240 k-points) on 16 vCPUs (AMD EPYC), summing to 81 s.", "r²SCAN single point with band energies, 3 runs (16 atoms, bands at 60 k-points, spin-polarised): from 29 s (180 k-points) to 34 s (240 k-points) on 16 vCPUs (AMD EPYC), summing to 96 s.", "Together these used 7.2 vCPU-hours."]}}